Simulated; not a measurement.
{"formula": "ZrRhSb", "space_group": "F-43m", "property": "Seebeck coefficient against doping and temperature", "of": {"carriers": "holes"}, "method": {"name": "Boltzmann equation at a constant relaxation time, on r²SCAN's bands with spin–orbit coupling", "program": "The DFT code and BoltzTraP2 26.3.1", "known_error": "In our only tests with gaps over 1 eV in r²SCAN, on three oxides and TiCoSb, whose gaps reach 2.2 eV, it fell short of all 14 measured coefficients, typically by a third."}, "notes": ["BoltzTraP2 interpolated the bands from 125 k-points that symmetry leaves distinct, and misses further points near the edges by about 2 meV.", "In an intermetallic compound of a transition metal, HSE06 can make the gap far too wide.", "Each mass is that of one parabolic band with as many holes and the same conductivity or Seebeck coefficient. Those are of the holes alone, and count the undoped crystal's own among them.", "While one sign of carrier conducts, the coefficient depends on how the relaxation time changes with energy, and not on its length. The second set of values has scattering in proportion to the density of states, which in doped crystals missed measurements by more, nearly always falling short, and sometimes had the wrong sign.", "Doping only moves the Fermi level in the static crystal's bands, which is crude at 10²¹ per cm³. Phonon drag and polarons are left out, and whether the crystal can be so doped or so heated isn't calculated.", "The remaining notes are on the crystal's structure and ground state.", "The gap in r²SCAN is typically 20 to 30% too narrow, by our tests."], "caution": "Some of these results are doubtful; see the notes after them.", "structure": {"cell": {"a": 6.296}, "sites": [["Zr", "4a", 0, 0, 0], ["Rh", "4c", 0.25, 0.25, 0.25], ["Sb", "4b", 0.5, 0.5, 0.5]], "relaxed_in": "r²SCAN", "starting_structure": "a calculated one from the Materials Project"}, "values": {"net_doping_per_cm3": [1e+18, 1e+19, 1e+20, 1e+21], "seebeck_coefficient_microvolt_per_K": {"300 K": [518, 323, 152, 56], "600 K": [634, 437, 249, 110], "900 K": [689, 514, 321, 162]}, "seebeck_coefficient_with_scattering_by_density_of_states_microvolt_per_K": {"300 K": [446, 253, 93, 22], "600 K": [552, 355, 171, 43], "900 K": [609, 419, 227, 71]}, "conductivity_over_relaxation_time_1e18_per_ohm_m_s": {"300 K": [0.043, 0.43, 4.0, 34], "600 K": [0.038, 0.38, 3.7, 33], "900 K": [0.036, 0.35, 3.4, 31]}, "undoped_seebeck_coefficient_microvolt_per_K": {"600 K": 361, "900 K": 193}, "undoped_seebeck_coefficient_with_scattering_by_density_of_states_microvolt_per_K": {"600 K": 842, "900 K": 513}, "undoped_conductivity_over_relaxation_time_1e18_per_ohm_m_s": {"600 K": 7.2e-05, "900 K": 0.0079}, "undoped_carriers_of_each_sign_per_cm3": {"600 K": 1300000000000000.0, "900 K": 1.4e+17}, "fermi_level_below_the_valence_band_top_eV": {"300 K": [-0.09, -0.03, 0.05, 0.23], "600 K": [-0.24, -0.12, 0.01, 0.21], "900 K": [-0.42, -0.24, -0.06, 0.18]}, "conductivity_mass_in_electron_masses": {"300 K": [0.66, 0.66, 0.7, 0.83], "600 K": [0.74, 0.74, 0.76, 0.86], "900 K": [0.81, 0.81, 0.83, 0.92]}, "seebeck_mass_in_electron_masses": {"300 K": [1.2, 1.2, 1.3, 1.9], "600 K": [1.5, 1.5, 1.6, 2.0], "900 K": [1.8, 1.8, 1.9, 2.3]}, "highest_power_factor_over_relaxation_time_1e10_W_per_m_K2_s": {"300 K": 11, "600 K": 40, "900 K": 81}, "doping_at_that_power_factor_per_cm3": {"300 K": 8e+20, "600 K": 1e+21, "900 K": 1e+21}, "seebeck_coefficient_at_that_power_factor_microvolt_per_K": {"300 K": 61, "600 K": 110, "900 K": 162}, "with_a_coefficient_of_at_least_100_microvolt_per_K": {"highest_power_factor_over_relaxation_time_1e10_W_per_m_K2_s": {"300 K": 10}, "doping_at_that_power_factor_per_cm3": {"300 K": 3e+20}, "seebeck_coefficient_at_that_power_factor_microvolt_per_K": {"300 K": 101}}, "gap_of_these_bands_eV": 1.25}, "ground_state": {"method": "r²SCAN", "program": "dft", "energy_above_hull_meV_per_atom": 0, "magnetic_order": "none"}, "notes_on_the_results": {"notes": ["The undoped crystal's own electrons and holes change the coefficient by 10 μV/K or more up to 10¹⁸ per cm³ at 900 K, and the second set's often at heavier doping and lower temperature too. Those values hang on the gap, and on giving electrons and holes the same relaxation time. HSE06 gives these bands a gap of 1.49 eV.", "The bands have a gap of 1.25 eV, against a gap of 1.30 eV without spin–orbit coupling.", "Within 0.3 eV of their top, the valence bands have maxima at Γ (one valley, shared by 2 bands) and at Γ (one valley, 0.17 eV lower).", "The undoped values hang on the gap, and the coefficient above all on the assumption that electrons and holes have the same relaxation time. At 600 K they hold only for a perfect crystal, since a real one's defects can outnumber so few carriers. At 600 K the coefficient can be tens of μV/K off, since the sums count no state over 18 kT from the Fermi level. At 300 K the gap is too wide for the sums to give them.", "The highest power factor is sought among the dopings of 10¹⁷ to 10²¹ per cm³ that give the coefficient the carriers' own sign, and leave the Fermi level within 0.5 eV of the gap. At 600 and 900 K it is still rising at one of those limits. At 300 K its coefficient is under 100 μV/K in size, so the carriers' own conduction of heat would leave a poor thermoelectric."]}, "run_times": {"this_property": ["r²SCAN+SOC single point with band energies, 3 runs (3 atoms, 5×5×5 k-mesh): from 8 s (bands at 35 k-points) to 13 s (bands at 95 k-points) on 4 vCPUs, summing to 33 s.", "BoltzTraP2, band interpolation and Boltzmann transport (3 atoms, 12 bands, 125 irreducible k-points): 10 s on 4 vCPUs (AMD EPYC).", "BoltzTraP2, band interpolation and search for valleys (3 atoms, 12 bands, 125 irreducible k-points): 5 s on 4 vCPUs (AMD EPYC).", "Together these used 3.2 vCPU-minutes."]}}